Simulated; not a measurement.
{"formula": "Rh6PtZn", "space_group": "C2/m", "property": "electric field gradients and quadrupole couplings", "method": {"name": "r²SCAN", "program": "dft", "known_error": "These runs use's own PAW data, which differ from the ground state's."}, "notes": ["The gradients are for atoms at rest. Vzz is the tensor's principal value of largest size. A coupling is the size of eQVzz/h, for the isotope's tabulated quadrupole moment Q (Stone, IAEA, INDC(NDS)-0833, 2021). A site's number counts its element's sites in the structure's order.", "Spin–orbit coupling is left out, which can move the gradients at and beside Pt. In our tests it moved some heavy elements' by next to nothing, and Bi's in Bi₂Se₃ by over half.", "We haven't compared a gradient at Pt with measurement, so the known error doesn't cover it."], "caution": "Some of these results are doubtful; see the notes after them.", "structure": {"cell": {"a": 8.504, "b": 3.826, "c": 7.638, "beta": 116.78}, "sites": [["Rh", "4i", 0.2456, 0, 0.8685], ["Rh", "4i", 0.2518, 0, 0.3793], ["Rh", "4i", 0.4995, 0, 0.7497], ["Pt", "2a", 0, 0, 0], ["Zn", "2c", 0, 0, 0.5]], "relaxed_in": "r²SCAN", "starting_structure": "a calculated one from the Alexandria database"}, "values": {"sites": {"Rh1": {"Vzz_1e21_V_per_m2": 1.66, "asymmetry": 0.62}, "Rh2": {"Vzz_1e21_V_per_m2": 1.45, "asymmetry": 0.44}, "Rh3": {"Vzz_1e21_V_per_m2": -0.59, "asymmetry": 0.02}, "Pt": {"Vzz_1e21_V_per_m2": -4.38, "asymmetry": 0.32, "Vzz_axis": "at 29° to its shortest bond (to Rh)"}, "Zn": {"Vzz_1e21_V_per_m2": -0.51, "asymmetry": 0.56, "isotope": "67Zn", "quadrupole_coupling_size_MHz": 1.5, "highest_NQR_line_MHz": 0.426}}}, "ground_state": {"method": "r²SCAN", "program": "dft", "energy_above_hull_meV_per_atom": 51, "magnetic_order": "none"}, "notes_on_the_results": {"notes": ["By Löwdin's projections in the DFT code, Pt's d orbitals hold 8.85 electrons, and dxy + dx²−y² − (dxz + dyz)/2 − dz² is −0.06, with z along the axis of Vzz. These counts move charge from anions to cations, so they compare only between sites with like neighbours, and to about 0.03 electron. A positive imbalance makes Vzz more positive, but uneven p orbitals, which aren't counted, often outweigh it.", "The gradient at Pt is what is left of large parts that cancel.", "At Rh1, Rh2, Rh3 and Zn, a coarser mesh of k-points may change the gradient by up to a quarter, or by 0.04 × 10²¹ V/m² where it is small."]}, "run_times": {"this_property": ["r²SCAN single point with electric field gradients (8 atoms, 3,888 k-points): 39 s on 16 vCPUs (Intel Xeon).", "r²SCAN single point with electric field gradients on a coarser k-mesh as a check (8 atoms, 1,920 k-points): 1.9 min on 4 vCPUs (Intel Xeon).", "r²SCAN single point (8 atoms, 882 k-points): 19 s on 16 vCPUs (AMD EPYC).", "Together these used 23 vCPU-minutes."]}}